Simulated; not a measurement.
{"formula": "Rb2Sb2Se3S", "space_group": "P1", "property": "point defect", "of": {"defect": "Se vacancy", "site": ["Se", "1a", 0.9313, 0.4637, 0.9297]}, "method": {"name": "HSE06 supercell at one k-point, with the atoms held where r²SCAN+rVV10 left them after a search in PBEsol, and corrected for its size", "program": "VASP 6.6.1, with our DFT code for the band gap and the permittivities, and pydefect 0.10.1 for the correction", "known_error": "Seven anion vacancies' levels were 0.5 eV from measured ones on average."}, "notes": ["The remaining notes are on the crystal's structure and ground state.", "The gap in r²SCAN+rVV10 is typically 20 to 30% too narrow, by our tests."], "caution": "Some of these results are doubtful; see the notes after them.", "values": {"host_band_gap_eV": 2.14, "stable_charges": [2, 1, 0], "further_charges_may_be_stable": true, "transition_levels": [{"charges": "+2/+1", "above_valence_band_eV": 0.67, "below_conduction_band_eV": 1.47}, {"charges": "+1/0", "above_valence_band_eV": 0.9, "below_conduction_band_eV": 1.25}]}, "structure": {"cell": {"a": 6.63, "b": 6.794, "c": 7.117, "alpha": 113.72, "beta": 106.92, "gamma": 93.58}, "sites": [["Rb", "1a", 0, 0, 0], ["Rb", "1a", 0.3137, 0.7146, 0.4805], ["Sb", "1a", 0.5668, 0.44, 0.9929], ["Sb", "1a", 0.7319, 0.2567, 0.4662], ["Se", "1a", 0.3674, 0.2346, 0.5242], ["Se", "1a", 0.8017, 0.6285, 0.4579], ["Se", "1a", 0.9313, 0.4637, 0.9297], ["S", "1a", 0.5105, 0.0928, 0.0101]], "relaxed_in": "r²SCAN+rVV10", "starting_structure": "a calculated one from the Open Quantum Materials Database"}, "ground_state": {"method": "r²SCAN+rVV10", "program": "our DFT code", "energy_above_hull_meV_per_atom": 21, "magnetic_order": "none"}, "notes_on_the_results": {"notes": ["Charges from +2 to 0 were calculated, in a supercell of 48 atoms whose images lie 12.6 Å apart. There, at one mean-value k-point, away from Γ, VASP relaxed nine defect structures with PBEsol, and then, with r²SCAN+rVV10, the best at each charge that the defect held. A relaxation stops, often at its first step in the second functional, once it is predicted to gain under 4 meV more in the first or 8 meV in the second, and that gain is counted. One that runs out of steps may have up to 50 meV left. The size correction (after Kumagai and Oba) uses a static permittivity of 5 to 32 by axis. Of two sites it is on the one that is lowest at a charge of +2, by 0.14 eV in PBEsol. Its other charges were started only there, and on another site its levels may differ.", "VASP then ran HSE06 on three of the defect's structures and on the perfect cell, with the atoms held. Those are the states that were stable in r²SCAN or might become so, and the hybrid hasn't tested any other charge. The valence-band top is the perfect cell's highest level, moved by r²SCAN's step from its k-point to the true top, and the gap of 2.1 eV is HSE06's by our DFT code. These values leave out spin–orbit coupling, which narrows the ground state's gap by 0.05 eV.", "As the Fermi level rises through the gap, the defect's charge goes from +2 to +1, then 0. (+2/+1) lies 0.67 eV above the valence-band top and 1.47 eV below the conduction-band bottom. (+1/0) lies 0.90 eV above the valence-band top and 1.25 eV below the conduction-band bottom. No negative state was found to be stable in the gap.", "Counting from the valence-band top, the study from r²SCAN+rVV10's energies, in the same gap, has (+2/+1) at 0.59 eV; (+1/0) at 0.77 eV.", "At a charge of +2, its 2 nearest Sb (at first 2.59 to 2.85 Å away) move by 0.2 to 0.8 Å outwards. At a charge of +1, with one unpaired electron and 63% of the atoms' spin on one Sb, its 2 nearest Sb (at first 2.59 to 2.85 Å away) move by up to 0.3 Å outwards and 0.1 Å inwards. At a charge of 0, its 2 nearest Sb (at first 2.59 to 2.85 Å away) move by up to 0.4 Å inwards.", "It didn't settle on every site, so a lower one may have been missed. No run was made at a negative charge, since the search stops where PBEsol shows no level of the defect's own for more electrons, so such a state isn't ruled out.", "The charge +1 is stable by only 0.11 eV, which is within this method's error, so it may not be stable at all."]}, "run_times": {"this_property": ["Our DFT code, r²SCAN single point (8 atoms, 36 k-points): 9 s on 4 vCPUs (Intel Xeon).", "Our DFT code, r²SCAN single point (8 atoms, 150 k-points): 10 s on 16 vCPUs (Intel Xeon).", "Our DFT code, r²SCAN single point with band energies (8 atoms, 36 k-points, bands at 155 k-points): 17 s on 16 vCPUs (Intel Xeon).", "Our DFT code, r²SCAN single point with band energies, 4 runs (8 atoms): from 15 s (36 k-points, bands at 15 k-points) to 26 s (36 k-points, bands at 80 k-points) on 4 vCPUs (Intel Xeon), summing to 81 s.", "Our DFT code, HSE06 single point with band energies (8 atoms, 48 k-points, bands at 3 k-points): 3.4 min on 16 vCPUs (Intel Xeon).", "Our DFT code, r²SCAN DFPT Γ-point phonons, permittivity and Born charges with their ground state (8 atoms, 4×4×4 k-mesh, further k-points of its own for the field's response): 54 s on 16 vCPUs (AMD EPYC).", "pydefect, finite-size charge corrections, 10 runs: 1 to 3 s each on 4 vCPUs (AMD EPYC), summing to 21 s.", "Its runs, timed or not, include those on the perfect crystal, and the semilocal search for the defect's structures."]}}